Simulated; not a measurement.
{"formula": "CeCdV2O8", "space_group": "I-4m2", "property": "electric field gradients and quadrupole couplings", "method": {"name": "r²SCAN", "program": "dft", "known_error": "In our tests on 74 crystals, 83 quadrupole couplings of various elements lay typically 10% from the measured ones, and within 25% four times in five, though small ones can be far off."}, "notes": ["The gradients are for atoms at rest. Vzz is the tensor's principal value of largest size. A coupling is the size of eQVzz/h, for the isotope's tabulated quadrupole moment Q (Stone, IAEA, INDC(NDS)-0833, 2021). A site's number counts its element's sites in the structure's order.", "Spin–orbit coupling is left out, which can move the gradients at and beside Ce. In our tests it moved some heavy elements' by next to nothing, and Bi's in Bi₂Se₃ by over half.", "The remaining notes are on the crystal's structure and ground state.", "The gap in r²SCAN is typically 20 to 30% too narrow, by our tests."], "values": {"sites": {"Ce": {"Vzz_1e21_V_per_m2": 6.74, "asymmetry": 0.0}, "Cd": {"Vzz_1e21_V_per_m2": 5.69, "asymmetry": 0.0}, "V1": {"Vzz_1e21_V_per_m2": -4.92, "asymmetry": 0.0, "Vzz_axis": "along c", "isotope": "51V", "quadrupole_coupling_size_MHz": 6.19, "highest_NQR_line_MHz": 1.33}, "V2": {"Vzz_1e21_V_per_m2": -1.54, "asymmetry": 0.0, "Vzz_axis": "along c", "isotope": "51V", "quadrupole_coupling_size_MHz": 1.93, "highest_NQR_line_MHz": 0.414}, "O1": {"Vzz_1e21_V_per_m2": -2.97, "asymmetry": 0.38, "isotope": "17O", "quadrupole_coupling_size_MHz": 1.84, "highest_NQR_line_MHz": 0.536}, "O2": {"Vzz_1e21_V_per_m2": 2.23, "asymmetry": 0.51, "isotope": "17O", "quadrupole_coupling_size_MHz": 1.38, "highest_NQR_line_MHz": 0.396}}}, "structure": {"cell": {"a": 7.124, "c": 6.382}, "sites": [["Ce", "2a", 0, 0, 0], ["Cd", "2c", 0, 0.5, 0.25], ["V", "2b", 0, 0, 0.5], ["V", "2d", 0, 0.5, 0.75], ["O", "8i", 0.1823, 0, 0.6748], ["O", "8i", 0.3103, 0, 0.0869]], "relaxed_in": "r²SCAN", "starting_structure": "a calculated one, made by putting other elements into a structure from the Materials Project or the Crystallography Open Database and relaxing it with the learned potential PET-OMat"}, "ground_state": {"method": "r²SCAN", "program": "dft", "energy_above_hull_meV_per_atom": 0, "magnetic_order": "none"}, "notes_on_the_results": {"notes": ["By Löwdin's projections, V1's d orbitals hold 3.28 electrons, and dxy + dx²−y² − (dxz + dyz)/2 − dz² is −0.03, with z along the axis of Vzz; V2's d orbitals hold 3.27 electrons, and dxy + dx²−y² − (dxz + dyz)/2 − dz² is −0.02, with z along the axis of Vzz. These counts move charge from anions to cations, so they compare only between sites with like neighbours, and to about 0.03 electron. A positive imbalance makes Vzz more positive, but uneven p orbitals, which aren't counted, often outweigh it."]}, "run_times": {"this_property": ["r²SCAN single point with electric field gradients (12 atoms, 256 k-points): 20 s on 4 vCPUs (Intel Xeon).", "r²SCAN single point (12 atoms, 256 k-points): 24 s on 4 vCPUs (Intel Xeon).", "Together these used 2.9 vCPU-minutes."]}}